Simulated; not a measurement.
{"formula": "Ba6Rh2Te", "space_group": "P-31m", "property": "orbital make-up of the electronic states", "method": {"name": "r²SCAN, with Löwdin's projections of the states", "program": "our DFT code", "known_error": "In our tests on 61 crystals, our DFT code and VASP agreed within 0.05 eV on a centre and 1 point on a share nine times in ten, but another choice of orbitals often changes a share by 10 to 60% of itself, and typically moves a centre by 0.1 eV, or by 0.3 for an early metal's d and 0.7 for a metal's p."}, "notes": ["Our DFT code projects the states on free atoms' orbitals, made orthogonal by Löwdin's method, and our own script averages over energy, so counts and shares are approximate.", "A shell's centre is the mean energy of the middle 80% of its filled states, over all its element's atoms, and its marks are the means around their 10% and 90% points. Its count includes its share of the bonds, so a formally empty shell has one too.", "Energies are from the Fermi level, and states are counted down to −12 eV, or −17 for Ba 5p, Te 5s and Te 5p. A shell may have gaps between its marks, so its centre is a mean and needn't be a level. Weight in a distant band can pull a mark far out, and the centre too.", "Densities of states are of both spins, and are converged to about 5%, except beside narrow peaks and in dips. Those at the Fermi level are averaged over about 0.1 eV, so beside a steep edge they take in its tail.", "The rest of the states lies in shells that aren't named, such as most elements' outer s, or in no orbital, as between the atoms. Most metals' empty p shells aren't projected on, so their neighbours' counts and shares take in part of that weight.", "The empty d shell of Ba is projected on for the shares, and not for the counts.", "The d shell of Ba is wide enough to take in part of the neighbours' states, so its weight at the Fermi level can be too high.", "These states are calculated without spin–orbit coupling, which would split Ba 5p and Te 5p.", "The remaining notes are on the crystal's structure and ground state.", "r²SCAN can give a metal moments that are too large, or that the real one lacks, and can choose the wrong order."], "structure": {"cell": {"a": 7.909, "c": 7.745}, "sites": [["Ba", "6k", 0.3542, 0, 0.2215], ["Rh", "2c", "1/3", "2/3", 0], ["Te", "1b", 0, 0, 0.5]], "relaxed_in": "r²SCAN", "starting_structure": "a calculated one from the Alexandria database"}, "values": {"filled_shells": {"Ba 5p": {"electrons_per_atom": 6.0, "centre_eV": -14.16, "lower_mark_eV": -14.4, "upper_mark_eV": -14.0}, "Rh 4d": {"electrons_per_atom": 9.1, "centre_eV": -1.65, "lower_mark_eV": -2.0, "upper_mark_eV": -1.4}, "Te 5s": {"electrons_per_atom": 1.9, "centre_eV": -11.18, "lower_mark_eV": -12.0, "upper_mark_eV": -10.7}, "Te 5p": {"electrons_per_atom": 5.4, "centre_eV": -3.02, "lower_mark_eV": -3.2, "upper_mark_eV": -2.1}}, "states_at_the_fermi_level_per_eV_per_atom": 0.66, "mean_states_per_eV_per_atom_in_ranges_from_the_fermi_level": {"−1.5 to 0 eV": 0.8, "−0.3 to 0 eV": 0.65, "0 to 0.3 eV": 0.67, "0 to 1.5 eV": 0.95}, "shares_at_the_fermi_level_percent": {"Ba 5d": 64, "Rh 4d": 3, "Te 5p": 3, "the rest": 30}, "states_at_the_fermi_level_per_eV_per_atom_of_its_element": {"Ba 5d": 0.63, "Rh 4d": 0.088, "Te 5s": 0.013, "Te 5p": 0.16}}, "ground_state": {"method": "r²SCAN", "program": "our DFT code", "energy_above_hull_meV_per_atom": 86, "magnetic_order": "ferromagnetic"}, "notes_on_the_results": {"notes": ["Within 1.5 eV of the Fermi level the density of states, per eV and atom and averaged over about 0.1 eV, is highest (4.41) at the lower end of that range. Within 1.5 eV of the Fermi level it is lowest (0.23) at −0.85 eV."]}, "run_times": {"this_property": ["Our DFT code, r²SCAN single point with density of states, 4 runs (9 atoms, 900-point k-mesh for the density of states, spin-polarised): from 58 s (5×5×5 k-mesh) to 1.8 min (448 k-points) on 16 vCPUs (AMD EPYC), summing to 5.4 min.", "Of these, the runs added for the analysis of the shells (methods run: r²SCAN) used 42 vCPU-minutes.", "Of these, the runs added for the analysis of the Fermi level (methods run: r²SCAN) used 45 vCPU-minutes.", "A calculation may also rest on runs that weren't added for it."]}}